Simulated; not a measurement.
{"series": "H going under Ru(0001)", "what_changes": "the coverage", "about": "These values are gathered from the members' own records, and the series may have further members that aren't given here. A pair of members is compared in the methods that have both. The methods disagree on it if two put it in opposite orders, each by more than any stated margin, and it's otherwise too close to tell if one is within that margin. Signs are counted likewise. A percentage is null where the mean size is within the margin. Agreement between methods doesn't show that they're right.", "quantities": [{"quantity": "the shallow state's energy over that on the face, in eV", "methods_and_checks": ["Plane-wave PAW DFT in VASP 6.6.1, with its usual datasets at 450 eV. rev-vdW-DF2 made the structures, from the proposals of the learned potential PET-MAD. RPBE, BEEF-vdW and r²SCAN+rVV10 are single points on those, with all lengths scaled to each one's own lattice. The face is an ideal one, in a small cell with no other defect, and energies are electronic unless they say otherwise. The shallow zone is the first 2 to 3 Å under the face, and the deep one the next as many. The values are for one atom going under, while any others stay on the face. Our check against measurements, mostly quoted ones, had only lone atoms in pure metals, with no halogen and only two on a lattice site. It added the interstitials' zero-point energies. For the deepest H's energy against the enthalpy of solution in the bulk, in 14 cases (H), rev-vdW-DF2 was off by a mean 0.11 eV (24% of their mean size), and by 21% in the changes between them, which met our mark. The first figure is 42% in RPBE, 52% in BEEF-vdW and 23% in r²SCAN+rVV10. For the face's state against the deepest, beside the enthalpy of segregation, in 15 cases (C, S, Si and H), rev-vdW-DF2 was off by a mean 0.29 eV (23% of their mean size), and by 56% in the changes between them, which missed our mark. The first figure is 25% in RPBE, 25% in BEEF-vdW and 30% in r²SCAN+rVV10. Those on a lattice site were off by 0.70 eV (50%) and 0.75 eV (79%), against measurements that we had marked beforehand as weak. For the barriers against measured ones, most of which are of diffusion in the bulk and were set beside the inner hop's, in 15 cases (C, H, N and O), rev-vdW-DF2 was off by a mean 0.24 eV (18% of their mean size), and by 34% in the changes between them, which missed our mark. The first figure is 17% in RPBE, 19% in BEEF-vdW and 19% in r²SCAN+rVV10."], "members": [{"member": "1.7 on each nm²", "rev-vdW-DF2": 1.07, "RPBE": 1.01, "BEEF-vdW": 1.01, "r²SCAN+rVV10": 1.1}, {"member": "10.5 on each nm²", "note": "The state on the face isn't the lowest that was found. A structure with a further guest on another site lies 0.06 eV lower, in rev-vdW-DF2 on the structures' mesh, and such structures weren't sought for themselves. The top before the shallow state is mainly a motion of other atoms than the one that goes in, so its prefactors are rough.", "rev-vdW-DF2": 0.88, "RPBE": 0.82, "BEEF-vdW": 0.82, "r²SCAN+rVV10": 0.9}, {"member": "15.7 on each nm²", "rev-vdW-DF2": 0.89, "RPBE": 0.82, "BEEF-vdW": 0.83, "r²SCAN+rVV10": 0.92}], "agreement": {"margin": 0.05, "all methods": {"on_each_member's_sign": {"agree": 3, "disagree": 0}, "on_each_pair's_order": {"agree": 2, "disagree": 0, "too_close_to_tell": 1}}, "RPBE against rev-vdW-DF2": {"on_each_member's_sign": {"agree": 3, "disagree": 0}, "on_each_pair's_order": {"agree": 2, "disagree": 0, "too_close_to_tell": 1}, "mean_difference": -0.0633, "mean_absolute_difference_as_percent_of_the_mean_size": 6.7, "mean_absolute_difference_in_changes_between_members_as_percent_of_their_mean_size": 5.3}, "BEEF-vdW against rev-vdW-DF2": {"on_each_member's_sign": {"agree": 3, "disagree": 0}, "on_each_pair's_order": {"agree": 2, "disagree": 0, "too_close_to_tell": 1}, "mean_difference": -0.06, "mean_absolute_difference_as_percent_of_the_mean_size": 6.3, "mean_absolute_difference_in_changes_between_members_as_percent_of_their_mean_size": 0.0}, "r²SCAN+rVV10 against rev-vdW-DF2": {"on_each_member's_sign": {"agree": 3, "disagree": 0}, "on_each_pair's_order": {"agree": 2, "disagree": 0, "too_close_to_tell": 1}, "mean_difference": 0.0267, "mean_absolute_difference_as_percent_of_the_mean_size": 2.8, "mean_absolute_difference_in_changes_between_members_as_percent_of_their_mean_size": 5.3}}}, {"quantity": "the deep state's energy over that on the face, in eV", "methods_and_checks": ["Plane-wave PAW DFT in VASP 6.6.1, with its usual datasets at 450 eV. rev-vdW-DF2 made the structures, from the proposals of the learned potential PET-MAD. RPBE, BEEF-vdW and r²SCAN+rVV10 are single points on those, with all lengths scaled to each one's own lattice. The face is an ideal one, in a small cell with no other defect, and energies are electronic unless they say otherwise. The shallow zone is the first 2 to 3 Å under the face, and the deep one the next as many. The values are for one atom going under, while any others stay on the face. Our check against measurements, mostly quoted ones, had only lone atoms in pure metals, with no halogen and only two on a lattice site. It added the interstitials' zero-point energies. For the deepest H's energy against the enthalpy of solution in the bulk, in 14 cases (H), rev-vdW-DF2 was off by a mean 0.11 eV (24% of their mean size), and by 21% in the changes between them, which met our mark. The first figure is 42% in RPBE, 52% in BEEF-vdW and 23% in r²SCAN+rVV10. For the face's state against the deepest, beside the enthalpy of segregation, in 15 cases (C, S, Si and H), rev-vdW-DF2 was off by a mean 0.29 eV (23% of their mean size), and by 56% in the changes between them, which missed our mark. The first figure is 25% in RPBE, 25% in BEEF-vdW and 30% in r²SCAN+rVV10. Those on a lattice site were off by 0.70 eV (50%) and 0.75 eV (79%), against measurements that we had marked beforehand as weak. For the barriers against measured ones, most of which are of diffusion in the bulk and were set beside the inner hop's, in 15 cases (C, H, N and O), rev-vdW-DF2 was off by a mean 0.24 eV (18% of their mean size), and by 34% in the changes between them, which missed our mark. The first figure is 17% in RPBE, 19% in BEEF-vdW and 19% in r²SCAN+rVV10."], "members": [{"member": "1.7 on each nm²", "rev-vdW-DF2": 1.01, "RPBE": 0.95, "BEEF-vdW": 0.95, "r²SCAN+rVV10": 1.04}, {"member": "10.5 on each nm²", "note": "The state on the face isn't the lowest that was found. A structure with a further guest on another site lies 0.06 eV lower, in rev-vdW-DF2 on the structures' mesh, and such structures weren't sought for themselves. The top before the shallow state is mainly a motion of other atoms than the one that goes in, so its prefactors are rough.", "rev-vdW-DF2": 0.92, "RPBE": 0.85, "BEEF-vdW": 0.85, "r²SCAN+rVV10": 0.94}, {"member": "15.7 on each nm²", "rev-vdW-DF2": 0.86, "RPBE": 0.8, "BEEF-vdW": 0.8, "r²SCAN+rVV10": 0.88}], "agreement": {"margin": 0.05, "all methods": {"on_each_member's_sign": {"agree": 3, "disagree": 0}, "on_each_pair's_order": {"agree": 2, "disagree": 0, "too_close_to_tell": 1}}, "RPBE against rev-vdW-DF2": {"on_each_member's_sign": {"agree": 3, "disagree": 0}, "on_each_pair's_order": {"agree": 2, "disagree": 0, "too_close_to_tell": 1}, "mean_difference": -0.0633, "mean_absolute_difference_as_percent_of_the_mean_size": 6.8, "mean_absolute_difference_in_changes_between_members_as_percent_of_their_mean_size": 6.7}, "BEEF-vdW against rev-vdW-DF2": {"on_each_member's_sign": {"agree": 3, "disagree": 0}, "on_each_pair's_order": {"agree": 2, "disagree": 0, "too_close_to_tell": 1}, "mean_difference": -0.0633, "mean_absolute_difference_as_percent_of_the_mean_size": 6.8, "mean_absolute_difference_in_changes_between_members_as_percent_of_their_mean_size": 6.7}, "r²SCAN+rVV10 against rev-vdW-DF2": {"on_each_member's_sign": {"agree": 3, "disagree": 0}, "on_each_pair's_order": {"agree": 3, "disagree": 0}, "mean_difference": 0.0233, "mean_absolute_difference_as_percent_of_the_mean_size": 2.5, "mean_absolute_difference_in_changes_between_members_as_percent_of_their_mean_size": 6.7}}}, {"quantity": "the barrier from the face to the shallow state, in eV", "methods_and_checks": ["Plane-wave PAW DFT in VASP 6.6.1, with its usual datasets at 450 eV. rev-vdW-DF2 made the structures, from the proposals of the learned potential PET-MAD. RPBE, BEEF-vdW and r²SCAN+rVV10 are single points on those, with all lengths scaled to each one's own lattice. The face is an ideal one, in a small cell with no other defect, and energies are electronic unless they say otherwise. The shallow zone is the first 2 to 3 Å under the face, and the deep one the next as many. The values are for one atom going under, while any others stay on the face. Our check against measurements, mostly quoted ones, had only lone atoms in pure metals, with no halogen and only two on a lattice site. It added the interstitials' zero-point energies. For the deepest H's energy against the enthalpy of solution in the bulk, in 14 cases (H), rev-vdW-DF2 was off by a mean 0.11 eV (24% of their mean size), and by 21% in the changes between them, which met our mark. The first figure is 42% in RPBE, 52% in BEEF-vdW and 23% in r²SCAN+rVV10. For the face's state against the deepest, beside the enthalpy of segregation, in 15 cases (C, S, Si and H), rev-vdW-DF2 was off by a mean 0.29 eV (23% of their mean size), and by 56% in the changes between them, which missed our mark. The first figure is 25% in RPBE, 25% in BEEF-vdW and 30% in r²SCAN+rVV10. Those on a lattice site were off by 0.70 eV (50%) and 0.75 eV (79%), against measurements that we had marked beforehand as weak. For the barriers against measured ones, most of which are of diffusion in the bulk and were set beside the inner hop's, in 15 cases (C, H, N and O), rev-vdW-DF2 was off by a mean 0.24 eV (18% of their mean size), and by 34% in the changes between them, which missed our mark. The first figure is 17% in RPBE, 19% in BEEF-vdW and 19% in r²SCAN+rVV10."], "members": [{"member": "1.7 on each nm²", "rev-vdW-DF2": 1.08, "RPBE": 1.02, "BEEF-vdW": 1.03, "r²SCAN+rVV10": 1.11}, {"member": "10.5 on each nm²", "note": "The state on the face isn't the lowest that was found. A structure with a further guest on another site lies 0.06 eV lower, in rev-vdW-DF2 on the structures' mesh, and such structures weren't sought for themselves. The top before the shallow state is mainly a motion of other atoms than the one that goes in, so its prefactors are rough.", "rev-vdW-DF2": 0.94, "RPBE": 0.87, "BEEF-vdW": 0.87, "r²SCAN+rVV10": 0.96}, {"member": "15.7 on each nm²", "rev-vdW-DF2": 0.97, "RPBE": 0.88, "BEEF-vdW": 0.9, "r²SCAN+rVV10": 0.98}], "agreement": {"margin": 0.05, "all methods": {"on_each_member's_sign": {"agree": 3, "disagree": 0}, "on_each_pair's_order": {"agree": 2, "disagree": 0, "too_close_to_tell": 1}}, "RPBE against rev-vdW-DF2": {"on_each_member's_sign": {"agree": 3, "disagree": 0}, "on_each_pair's_order": {"agree": 2, "disagree": 0, "too_close_to_tell": 1}, "mean_difference": -0.0733, "mean_absolute_difference_as_percent_of_the_mean_size": 7.4, "mean_absolute_difference_in_changes_between_members_as_percent_of_their_mean_size": 21.4}, "BEEF-vdW against rev-vdW-DF2": {"on_each_member's_sign": {"agree": 3, "disagree": 0}, "on_each_pair's_order": {"agree": 2, "disagree": 0, "too_close_to_tell": 1}, "mean_difference": -0.0633, "mean_absolute_difference_as_percent_of_the_mean_size": 6.4, "mean_absolute_difference_in_changes_between_members_as_percent_of_their_mean_size": 14.3}, "r²SCAN+rVV10 against rev-vdW-DF2": {"on_each_member's_sign": {"agree": 3, "disagree": 0}, "on_each_pair's_order": {"agree": 2, "disagree": 0, "too_close_to_tell": 1}, "mean_difference": 0.02, "mean_absolute_difference_as_percent_of_the_mean_size": 2.0, "mean_absolute_difference_in_changes_between_members_as_percent_of_their_mean_size": 14.3}}}]}